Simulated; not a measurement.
{"formula": "LiFeMoO4Cl", "space_group": "P2_1/m", "property": "band gap", "method": {"name": "HSE06, without phonons or spin–orbit coupling", "program": "dft", "known_error": "In our tests on 44 magnetic insulators of 3d metals, HSE06 missed the measured gap, mostly an edge of absorption, by 0.7 eV on average, and was usually too wide."}, "notes": ["Those differ slightly, which adds to the error of any difference between the runs, and can by itself fail a check.", "Whether the gap is direct is judged in the zone of the magnetic cell, which is twice as large as the crystal's primitive cell and folds its bands.", "Excitations within a partly filled d shell can absorb light far below this gap.", "The remaining notes are on the crystal's structure and ground state.", "r²SCAN+U can choose the wrong magnetic order, or give one to a crystal that really has none."], "values": {"band_gap_eV": 2.85, "gap_type": "direct", "least_direct_gap_eV": 2.85, "sizes_of_the_largest_moments_within_atomic_spheres_μB": {"Fe": 3.4}}, "structure": {"cell": {"a": 5.061, "b": 6.879, "c": 7.094, "beta": 91.85}, "sites": [["Li", "2a", 0, 0, 0], ["Fe", "2e", 0.3193, 0.25, 0.2505], ["Mo", "2e", 0.5002, 0.25, 0.7632], ["O", "2e", 0.2467, 0.25, 0.9316], ["O", "2e", 0.3526, 0.25, 0.5389], ["O", "4f", 0.2975, 0.5396, 0.2058], ["Cl", "2e", 0.8119, 0.25, 0.2261]], "relaxed_in": "r²SCAN+U (U = 2.5 eV on Fe and 2.7 eV on Mo)", "starting_structure": "a measured one from the Crystallography Open Database"}, "ground_state": {"method": "r²SCAN+U", "program": "dft", "energy_above_hull_meV_per_atom": 0, "band_gap_eV": 2.36, "magnetic_order": "antiferromagnetic"}, "run_times": {"this_property": ["HSE06 single point with band energies (32 atoms, 18 k-points, bands at 6 k-points, spin-polarised): 1.7 min on 16 vCPUs (AMD EPYC).", "PBEsol+U single point, 2 runs (32 atoms, 8 k-points, spin-polarised): 9 to 11 s each on 4 vCPUs (AMD EPYC).", "PBEsol+U search for the lowest filling of the orbitals (32 atoms, 8 k-points, spin-polarised, light settings): 54 s on 4 vCPUs (AMD EPYC).", "HSE06 single point with band energies (32 atoms, 18 k-points, bands at 6 k-points, spin-polarised): 11 min on 16 vCPUs (AMD EPYC).", "Together these used 3.4 vCPU-hours."]}}